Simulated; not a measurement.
{"formula": "NaCa3RuO6", "space_group": "R-3c", "property": "lattice thermal conductivity", "of": {"temperature_K": 600}, "method": {"name": "the phonons' Boltzmann equation with three-phonon, four-phonon and isotope scattering but none by spins, and wave-like tunnelling between branches, on forces from r²SCAN", "program": "The DFT code, phono3py 4.13 and FourPhonon 1.3, with our own scripts for the force constants", "known_error": "In our test of r²SCAN near 300 K on 7 crystals with such strongly damped phonons, it was typically a factor of 1.4 from the measured value, and mostly too low. None of those was a metal or a magnet, or held hydrogen."}, "notes": ["The crystal is taken as perfectly ordered, and any mixing of its elements on one kind of site, as in a solid solution, would usually lower the conductivity, and greatly if their masses differ widely.", "The conductivity is a mean over directions, for the perfect lattice as it is at 0 K, whether or not that survives to this temperature.", "The force constants were fitted to the forces in 64 randomly displaced supercells, with Born charges found by perturbation theory with PBEsol+U, on the crystal as relaxed in that, with a U of 3.5 eV on Ru.", "The forces are those of the antiferromagnetic state that was calculated, at 0 K. Heat that the spins carry is left out, and so is their scattering of phonons. That scattering would lower the lattice's part, above all where the spins are disordered. In our test at 300 K, MnF₂, MnO and MnTe, and NiO and Fe₂O₃ with a U, came out at 0.7 to 1.4 times their measured conductivities, but Cr₂O₃ at 3.4 times.", "The strongest bonds set the cubic forces' share, which says little of a loosely held atom.", "The carriers' medians are weighted by the heat that each mode carries, and that of the free path needn't be the product of the other two. These medians follow whichever modes still carry the heat, so more scattering can raise them.", "Branches are counted from the lowest at each wavevector.", "The phonons' mesh has 375 wavevectors, and a listed mode's share of the heat is that of all its equivalent wavevectors together. The modes nearest Γ also stand for the longer waves that the mesh misses, so their shares, and those of the lowest frequencies, depend on the mesh.", "Tunnelling between branches is in the conductivity, and is left out of the shares of the heat and of the medians.", "The heat capacity and the diffusivity too are the vibrations' alone.", "Wavevectors q are in the reciprocal axes of the conventional cell.", "The remaining notes are on the crystal's structure and ground state.", "r²SCAN can choose the wrong magnetic order, or give one to a crystal that really has none."], "caution": "Some of these results are doubtful; see the notes after them.", "structure": {"cell": {"a": 9.209, "c": 11.133}, "sites": [["Na", "6a", 0, 0, 0.25], ["Ca", "18e", 0.3557, 0, 0.25], ["Ru", "6b", 0, 0, 0], ["O", "36f", 0.0309, 0.1886, 0.3999]], "relaxed_in": "r²SCAN", "starting_structure": "a calculated one from the Materials Project"}, "values": {"conductivity_W_per_m_K": 2.6, "conductivity_by_axis_W_per_m_K": {"a": 2.4, "b": 2.4, "c": 2.9}, "isotopically_pure_conductivity_W_per_m_K": 2.6, "conductivity_in_100_nm_grains_W_per_m_K": 2.3, "conductivity_by_axis_within_one_100_nm_grain_W_per_m_K": {"a": 2.2, "b": 2.2, "c": 2.6}, "frequency_below_which_heat_is_carried_in_100_nm_grains_cm-1": {"50%": 90, "90%": 310}, "percent_of_heat_by_the_lowest_three_branches_in_100_nm_grains": 66, "lattice_thermal_diffusivity_mm2_per_s": 0.82, "isochoric_heat_capacity_MJ_per_m3_K": 3.15, "heat_carriers": {"median_free_path_nm": 9.5, "median_speed_km_per_s": 3.5, "median_lifetime_ps": 2.1, "percent_of_heat_capacity_that_carries_half_the_heat": 0.83}, "frequency_below_which_heat_is_carried_cm-1": {"50%": 79, "90%": 260}, "percent_of_heat_by_frequency_cm-1": {"0 to 100": 60, "100 to 200": 26, "200 to 300": 5, "300 to 400": 3, "400 to 500": 0, "500 to 600": 3, "over 600": 2}, "percent_of_heat_by_branch": {"1": 22, "2": 23, "3": 25, "4": 4, "5": 3, "6": 1, "7 to 66": 21}, "modes_that_carry_the_most_heat": [{"branch": 3, "at": "q = (1/5, 0, 0)", "equivalent_wavevectors": 6, "frequency_cm-1": 55, "speed_km_per_s": 6.4, "lifetime_ps": 5.9, "percent_of_heat": 6.2}, {"branch": 1, "at": "q = (1/5, 0, 0)", "equivalent_wavevectors": 6, "frequency_cm-1": 29, "speed_km_per_s": 3.5, "lifetime_ps": 13, "percent_of_heat": 3.9}, {"branch": 3, "at": "q = (0, 0, 1/5)", "equivalent_wavevectors": 2, "frequency_cm-1": 43, "speed_km_per_s": 7.2, "lifetime_ps": 10, "percent_of_heat": 3.2}, {"branch": 3, "at": "q = (1/5, 0, 1/5)", "equivalent_wavevectors": 6, "frequency_cm-1": 71, "speed_km_per_s": 6.5, "lifetime_ps": 3.5, "percent_of_heat": 3.1}, {"branch": 2, "at": "q = (0, 1/5, 1/5)", "equivalent_wavevectors": 6, "frequency_cm-1": 41, "speed_km_per_s": 4.0, "lifetime_ps": 9.0, "percent_of_heat": 2.9}, {"branch": 2, "at": "q = (1/5, 0, 1/5)", "equivalent_wavevectors": 6, "frequency_cm-1": 41, "speed_km_per_s": 3.9, "lifetime_ps": 9.0, "percent_of_heat": 2.8}, {"branch": 2, "at": "q = (1/5, 0, 0)", "equivalent_wavevectors": 6, "frequency_cm-1": 35, "speed_km_per_s": 4.0, "lifetime_ps": 6.7, "percent_of_heat": 2.8}, {"branch": 3, "at": "q = (0, 1/5, 1/5)", "equivalent_wavevectors": 6, "frequency_cm-1": 69, "speed_km_per_s": 6.5, "lifetime_ps": 3.0, "percent_of_heat": 2.6}], "heat_capacity_weighted_anharmonic_linewidth_percent_of_frequency": 4.7, "cubic_forces_at_classical_thermal_displacements_percent_of_harmonic": 23, "four_phonon_percent_of_heat_carrying_phonons_scattering": 12, "tunnelling_percent_of_conductivity": 27}, "ground_state": {"method": "r²SCAN", "program": "dft", "energy_above_hull_meV_per_atom": 0, "magnetic_order": "antiferromagnetic"}, "notes_on_the_results": {"notes": ["The conductivity would be 11% higher without four-phonon scattering, and unchanged in the relaxation-time approximation.", "Our own correction for the longest sound waves, which phono3py's mesh samples poorly, gives 10% of the conductivity.", "The grains' walls are taken to scatter every phonon. The conductivity in grains includes 0.69 W/(m K) of tunnelling, which was calculated again with the walls' scattering added to the modes' widths. The values by axis within one grain include tunnelling.", "Tunnelling isn't calculated again for the mean values without four-phonon scattering and with one isotope of each element, but is held at 0.68 W/(m K).", "By the fitted force constants, the lowest optical mode at Γ is 135 cm⁻¹, moving the atoms mostly perpendicular to c, with 45% of its kinetic energy on Na, 32% on O and 23% on Ca; and the lowest mode of the waves that double the cell, at q = (1/2, 0, 1/2), is 88 cm⁻¹, moving the atoms mostly perpendicular to c, with 34% of its kinetic energy on Ca, 29% on O, 25% on Ru and 11% on Na. A mode can be low because its atoms are heavy, so these shares needn't show which atom is held most loosely.", "At 600 K its phonons are strongly damped. Heat then also shifts their frequencies, which is left out, and can change the value by a third or more.", "A separate calculation of its harmonic spectrum, by frozen waves, found no imaginary mode at its own wavevectors.", "The remaining notes are on the crystal's structure and ground state.", "Without a U, the gap in r²SCAN of a compound with moments on an open d shell can be several times too narrow.", "The ground state leaves out spin–orbit coupling, which is strong on Ru, and can change or remove the moments, and with them the order and any gap."]}, "run_times": {"this_property": ["Drawing of randomly displaced supercells: 3 s on 4 vCPUs (AMD EPYC).", "r²SCAN single point, 47 runs (spin-polarised): from 34 s (66 atoms, 2×2×2 k-mesh) to 9.1 min (110 atoms, 9 k-points) on 4 vCPUs, summing to 97 min.", "r²SCAN single point, 12 runs (spin-polarised): from 3 s (88 atoms, 6 k-points) to 5 s (110 atoms, 12 k-points) on one H100 GPU, summing to 49 s.", "r²SCAN single point, 9 runs (spin-polarised): from 15 s (88 atoms, 4 k-points) to 80 s (110 atoms, 2×2×2 k-mesh) on 16 vCPUs, summing to 6.5 min.", "PBEsol+U single point (22 atoms, 32 k-points, spin-polarised): 12 s on 4 vCPUs (Intel Xeon).", "PBEsol+U single point (22 atoms, 128 k-points, spin-polarised): 3 s on one H100 GPU.", "PBEsol+U relaxation (22 atoms, 32 k-points, spin-polarised, 6 steps): 22 s on 4 vCPUs (Intel Xeon).", "PBEsol+U single point with band energies, 2 runs (22 atoms, 128 k-points, spin-polarised): 20 s (bands at 13 k-points) and 83 s (bands at 46 k-points) on 4 vCPUs.", "PBEsol+U DFPT permittivity and Born charges with their ground state (22 atoms, 54 k-points, 96-point k-mesh for the field's response in a reduced basis, spin-polarised): 1.9 min on one H100 GPU.", "phono3py and FourPhonon, phonon Boltzmann transport with three-phonon scattering and randomly sampled four-phonon processes, after a fit of force constants to given forces (22 atoms, 375 three-phonon q-points): 7.1 min on 16 vCPUs (AMD EPYC).", "Together these used 10 vCPU-hours and 2.8 min of an H100."]}}